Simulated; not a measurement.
{"formula": "Bi2Cu5B4O14", "space_group": "P-1", "property": "magnetic ground state among collinear orders", "method": {"name": "r²SCAN", "program": "dft", "known_error": "On insulators without a U in our tests, it told rightly whether a magnet has a net moment or is an antiferromagnet in 124 of 135, missed measured ordered moments by 0.4 μB on average, and gave an order to 9 of 22 that really have none. Its competing phases and elements may have used any of our builds. Put on one zero, their energies agreed within 0.13 meV per atom in nine of ten, but about one magnetic run in fifty ended in another state."}, "notes": ["The moments are spins alone, and a site's is that within a sphere whose radius is about 0.4 of its atom's shortest bond.", "A label such as Cu1 counts that element's sites, in the structure's order.", "The values with spin–orbit coupling rest on a further run, with no atom moved and the spins started along c. All the others leave it out.", "r²SCAN binds monovalent Cu in oxides too weakly against divalent Cu and the metal, by about 0.1 eV for each Cu atom in our test against measurement. So it makes Cu₂O unstable against CuO and Cu, though the real one is stable."], "caution": "Some of these results are doubtful; see the notes after them.", "values": {"magnetic_order": "ferrimagnetic", "kind_of_order_is_decided_in_this_method": true, "net_moment_μB_per_formula_unit": 1.0, "magnetisation_T": 0.039, "site_moments_μB": {"Cu1": -0.69, "Cu2": 0.66, "Cu3": -0.67, "Cu4": 0.66, "O1": -0.05, "O3": 0.18, "O7": 0.05}, "with_spin_orbit": {"sizes_of_spin_moments_μB": {"Cu": 0.66, "O": {"from": 0.01, "to": 0.18}}, "net_spin_moment_μB_per_formula_unit": 1.0}, "without_it_on_the_same_k_points": {"sizes_of_spin_moments_μB": {"Cu": 0.67, "O": {"from": 0.01, "to": 0.18}}, "net_spin_moment_μB_per_formula_unit": 1.0}, "list_of_orders": [{"order": "the ground state's order (spins opposed in none of the Cu2–Cu4 pairs at 2.77 Å, all of the Cu1–Cu4 pairs at 2.84 Å, all of the Cu3–Cu4 pairs at 3.26 Å and all of the Cu1–Cu4 pairs at 3.51 Å)", "energy_meV_per_magnetic_atom": -5.7}, {"order": "spins opposed in none of the Cu2–Cu4 pairs at 2.77 Å, none of the Cu1–Cu4 pairs at 2.84 Å, all of the Cu3–Cu4 pairs at 3.26 Å and none of the Cu1–Cu4 pairs at 3.51 Å", "energy_meV_per_magnetic_atom": -3.4}, {"order": "spins opposed in none of the Cu2–Cu4 pairs at 2.77 Å, all of the Cu1–Cu4 pairs at 2.84 Å, none of the Cu3–Cu4 pairs at 3.26 Å and all of the Cu1–Cu4 pairs at 3.51 Å", "energy_meV_per_magnetic_atom": -1.7}, {"order": "parallel spins", "energy_meV_per_magnetic_atom": 0}, {"order": "spins opposed in all of the Cu2–Cu4 pairs at 2.77 Å, all of the Cu1–Cu4 pairs at 2.84 Å, all of the Cu3–Cu4 pairs at 3.26 Å and none of the Cu1–Cu4 pairs at 3.51 Å", "energy_meV_per_magnetic_atom": 1.0}]}, "structure": {"cell": {"a": 3.524, "b": 9.124, "c": 10.13, "alpha": 68.03, "beta": 81.92, "gamma": 83.18}, "sites": [["Bi", "2i", 0.0102, 0.3551, 0.3274], ["Cu", "1a", 0, 0, 0], ["Cu", "1e", 0.5, 0.5, 0], ["Cu", "1f", 0.5, 0, 0.5], ["Cu", "2i", 0.4495, 0.8217, 0.8476], ["B", "2i", 0.0124, 0.8663, 0.3087], ["B", "2i", 0.3671, 0.7053, 0.1684], ["O", "2i", 0.0662, 0.1272, 0.5585], ["O", "2i", 0.1025, 0.0116, 0.8086], ["O", "2i", 0.1453, 0.3431, 0.118], ["O", "2i", 0.2149, 0.7298, 0.294], ["O", "2i", 0.3875, 0.8276, 0.0399], ["O", "2i", 0.4428, 0.8032, 0.6648], ["O", "2i", 0.4902, 0.5534, 0.178]], "relaxed_in": "r²SCAN", "starting_structure": "a calculated one from the Materials Project"}, "ground_state": {"method": "r²SCAN", "program": "dft", "energy_above_hull_meV_per_atom": 28}, "notes_on_the_results": {"notes": ["By their coarse meshes of k-points, the list's energies can be several meV off.", "Spins are parallel out to 2.76 Å, and opposed in all of the Cu1–Cu4 pairs at 2.85 Å and in all of the Cu3–Cu4 pairs at 3.27 Å.", "This is the lowest state found from 21 collinear starts. The list's distances and energies, per Cu, are from rougher runs with fewer k-points, on the structure relaxed from parallel spins. With the two compared states relaxed and with the full k-points, this state lies 6.6 meV per Cu below parallel spins. The list leaves out further states, from −0.5 up.", "Without a U, the gap in r²SCAN of a compound with moments on an open d shell can be several times too narrow."]}}